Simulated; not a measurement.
{"step": "Ni(CH2CHCH2)(Cp)* → Ni(cyclo[CCHCHCHCH])(CH2CHCH2)* + H*", "abbreviations": {"Cp": "cyclopentadienyl, C5H5"}, "face": "Ni(111)", "about": "Part of a network of reactions for the thermal atomic layer deposition of Ni on itself. The slab was cut from the crystal at rev-vdW-DF2's lattice (a = 3.497 Å), and is 6.1 Å thick, with its lowest 50% of atoms held. It's a magnet in rev-vdW-DF2, with up to 0.7 μB on an atom, and the learned potentials that proposed its structures take no spin. In rev-vdW-DF2's tests of this slab with Cl, CO and an adatom, a finer k-mesh than the energies' moved an energy of adsorption by up to 0.01 eV (0.8%), a wider cell (where the site was the same) by 0.007 eV (0.4%), and more held layers by 0.01 eV (0.6%), where the percentages are of those energies' mean size. r²SCAN+rVV10 makes the clean slab a stronger magnet than rev-vdW-DF2 does (0.81 μB an atom against 0.65), and can stand apart on it: counted from CH₄ and H₂, it puts a C atom 0.48 eV higher, against at most 0.13 on the pure metals without spin.", "method": "Plane-wave PAW DFT in our DFT code. rev-vdW-DF2 made the structures and vibrations, from starts that learned potentials proposed, and r²SCAN+rVV10, optB88-vdW and RPBE are single points on those structures. optB88-vdW is close kin to rev-vdW-DF2, so their agreement shows little, and RPBE has no dispersion, so it binds large fragments too weakly. A star marks what is adsorbed. Each fragment is alone in its cell on a clean face, where a film that grows is crowded and rough. Energies are electronic, with no zero-point energy unless they say so. The slab is Ni64, with its lowest 32 atoms held, in a cell of 0.85 nm² by 25 Å, with a dipole correction. Its k-mesh is 2×2 shifted for structures and 3×3 shifted for energies, which are extrapolated from a Gaussian smearing of 0.2 eV. Each energy had a search for lower electronic states. rev-vdW-DF2's also tested for a magnet, and the other methods have spin only where it found one. Wavenumbers are with the slab held still, so by the reduced mass the stretch of a bond to one of its atoms is too low, by up to about half where that atom is much the lighter. Reactants and products are each at their lowest found, and apart, from runs that aren't among those timed here. For a metal complex that any cycle doses, a whole silane, H2, O2, O3 and N2O, that is only among the forms in which it lands from the gas. Free molecules and solids were relaxed in rev-vdW-DF2 too, in cells and meshes of their own, and each method has one cutoff for them and the slab. Atoms count as bonded within 1.22 times the sum of their covalent radii plus 0.1 Å, and hollows of different stacking aren't told apart.", "search": "The learned potential PET-MAD began 18 scans and 40 guesses with the bonds half made, and refined the lowest, which it also tried at 24 other places. Another learned potential climbed from 32 copies of the lowest tops. DFT tried 4 of the lowest paths, and a lower one may exist. Moves between sites and conformers are taken to be faster than the step. One calculator jumped between all these structures, which is the likely cause of any warning on its trajectory's energy.", "known_errors": ["Against 15 barriers of small molecules on Ru, Rh, Ir and NiAl, derived from measurements (three are those of functionals that match molecular beams, one of them RPBE), the mean absolute error was 0.41 eV (46% of the mean size) in rev-vdW-DF2, 0.50 (55%) in r²SCAN+rVV10, 0.35 (39%) in optB88-vdW and 0.16 (18%) in RPBE. On average rev-vdW-DF2 put the 7 from the gas 0.56 eV (77%) too low, the 5 splittings on the surface 0.29 eV (31%) too low and the 3 recombinations 0.28 eV (22%) too high. In rev-vdW-DF2, 29 differences between them of over 0.2 eV (0.87 on average) were 58% off, and 86% had the right sign. So rev-vdW-DF2 missed our pass mark (0.2 eV and 25%, with differences under 50% off and 85% right in sign). RPBE met it. Trends between faces are barely tested. No measured case had a halogen, a precursor or a large ligand, or was on Mo or a silicide.", "In all 26 whole reactions that were checked against tabulated enthalpies (of metal halides, carbonyls and RuO₄), all four methods put the way from the gaseous precursor to the film too far uphill, by a mean 1.6 to 1.9 eV a molecule (47% to 57% of the mean size). Their spread doesn't show this error, and how it's shared among the steps is unknown.", "A random 162 steps were searched again on PET-MAD alone, about three times as hard and from another seed. In rev-vdW-DF2 its top was over 0.1 eV lower (about 14% of a typical barrier) in 24, and that much higher in 11. Only 10 of the lower ones were converged saddles that lead to the products, and those were at most 0.5 eV lower.", "As a test of the program alone, VASP made r²SCAN+rVV10 single points on the same structures for 1099 steps of smaller fragments without spin. Its barriers differed from our DFT code's by a mean 0.004 eV (0.6% of their mean size), and by at most 0.03."], "outcome": "The top is a saddle that was converged on DFT's forces, with a negative curvature along its mode. DFT relaxations from its two sides gave the structures before and after it. Those could stop at 0.05 eV/Å, so either may be a shelf and no true minimum.", "top_above_the_reactants_eV": {"rev-vdW-DF2": 0.55, "r²SCAN+rVV10": 0.5, "optB88-vdW": 0.53, "RPBE": 0.42, "range": "0.13 eV, 26% of their mean size (0.05 eV without RPBE)"}, "top_above_the_free_molecule_eV": {"rev-vdW-DF2": -0.53, "r²SCAN+rVV10": -0.68, "optB88-vdW": -0.5, "RPBE": 0.96, "range": "1.64 eV, 246% of their mean size (0.18 eV without RPBE)", "signs": "differ, but only by RPBE's"}, "reaction_energy_eV": {"rev-vdW-DF2": -1.73, "r²SCAN+rVV10": -1.84, "optB88-vdW": -1.71, "RPBE": -1.18, "range": "0.66 eV, 41% of their mean size (0.13 eV without RPBE)", "signs": "agree"}, "rates": {"about": "By transition-state theory, at kT/h over the highest in free energy of the top and the two sides, with no tunnelling, diffusion or count of equivalent paths. Where two fragments meet, a constant is per site, and is to be multiplied by both coverages. The adsorbate's atoms vibrate harmonically on a rigid slab, with imaginary modes and those under 50 cm⁻¹ raised to that, which understates the entropy of what is loosely bound.", "°C": [200, 300, 400], "forward": {"rev-vdW-DF2_zero_point_change_to_the_top_eV": -0.11, "rev-vdW-DF2_prefactor_over_the_top_at_300_°C_per_s": "6.2e+12", "log10_rate_constant_per_s": {"rev-vdW-DF2": [8.1, 9.0, 9.6], "r²SCAN+rVV10": [8.6, 9.4, 9.9], "optB88-vdW": [8.3, 9.1, 9.7], "RPBE": [9.5, 10.1, 10.6], "range": [1.4, 1.1, 1.0], "range_without_RPBE": [0.5, 0.4, 0.3]}}, "backward": {"rev-vdW-DF2_zero_point_change_to_the_top_eV": -0.02, "rev-vdW-DF2_prefactor_over_the_top_at_300_°C_per_s": "8.0e+13", "log10_rate_constant_per_s": {"rev-vdW-DF2": [-10.3, -6.0, -3.0], "r²SCAN+rVV10": [-11.0, -6.6, -3.5], "optB88-vdW": [-9.8, -5.6, -2.6], "RPBE": [-3.1, 0.0, 2.1], "range": [7.9, 6.6, 5.6], "range_without_RPBE": [1.2, 1.0, 0.9]}}, "from_the_gas": {"about": "Of an ideal gas that is trapped at every collision, and then either leaves or takes this step, on 15 sites a nm².", "collisions_per_site_and_s_at_10_Pa": [6300.0, 5700.0, 5300.0], "log10_chance_per_collision": {"rev-vdW-DF2": [0.0, 0.0, -0.1], "r²SCAN+rVV10": [0.0, 0.0, 0.0], "optB88-vdW": [0.0, 0.0, -0.1], "RPBE": [-13.3, -11.6, -10.4], "range": [13.3, 11.6, 10.4], "range_without_RPBE": [0.0, 0.0, 0.1]}}}, "in_rev-vdW-DF2": {"apart": {"Ni(CH2CHCH2)(Cp)*": "C to 1 Ni (×5)", "Ni(cyclo[CCHCHCHCH])(CH2CHCH2)*": "Ni to 3 Ni; C to 1 Ni (×5)", "H*": "H to 3 Ni"}, "along_the_path": {"before": {"eV_against_the_top_on_the_structures_mesh": -0.47, "parting_C10–H11_Å": 1.11, "bonded": "C to 2 Ni; C to 1 Ni (×2)"}, "top": {"eV_against_the_top_on_the_structures_mesh": 0.0, "parting_C10–H11_Å": 1.65, "bonded": "C to 3 Ni; H to 1 Ni; C to 1 Ni"}, "after": {"eV_against_the_top_on_the_structures_mesh": -0.72, "parting_C10–H11_Å": 2.87, "bonded": "C to 3 Ni; H to 3 Ni; C to 1 Ni"}}, "at_the_top": {"bonds_to_the_slab_Å": {"C10–Ni(s)": [1.9, 2.17, 2.24], "H11–Ni(s)": [1.49], "C18–Ni(s)": [2.18]}, "own_bonds_Å": {"Ni1–C2": 2.01, "Ni1–C5": 1.94, "C2–C5": 1.42, "Ni1–C7": 2.01, "C5–C7": 1.42, "Ni1–C10": 2.27, "Ni1–C12": 2.07, "C10–C12": 1.49, "Ni1–C14": 2.07, "C12–C14": 1.43, "Ni1–C16": 2.07, "C14–C16": 1.42, "Ni1–C18": 2.19, "C10–C18": 1.47, "C16–C18": 1.45}, "bader_charge_e": -0.18, "bader_charges_e": {"Ni1": 0.57, "C2": -0.13, "C5": -0.08, "C7": -0.13, "C10": -0.29, "C12": -0.18, "C14": -0.09, "C16": -0.11, "C18": -0.17}, "work_function_eV": {"clean": 5.33, "with_it": 3.9}, "d_band_centre_of_the_bonded_atoms_when_clean_eV": -1.46, "moment_of_the_cell_μB": {"clean": 41.45, "with_it": 40.41}, "largest_move_of_a_slab_atom_Å": 0.11, "wavenumbers_cm-1": "817i 41 45 57 64 73 124 135 182 199 276 307 325 362 373 396 444 513 543 559 694 722 741 768 796 800 813 859 886 897 899 949 954 1001 1006 1040 1062 1079 1184 1204 1231 1273 1343 1375 1382 1453 1469 1842 3016 3021 3034 3056 3086 3103 3109 3128 3142", "structure_Å": "Ni1 0.00 0.00 3.82; C2 0.21 1.39 5.26; H3 -0.26 2.36 5.13; H4 -0.03 0.86 6.19; C5 1.41 1.10 4.56; H6 1.83 1.83 3.85; C7 1.86 -0.25 4.54; H8 2.65 -0.54 3.85; H9 1.73 -0.88 5.42; C10 -0.32 -0.20 1.58; H11 1.10 0.63 1.52; C12 -0.26 -1.46 2.38; H13 0.49 -2.23 2.27; C14 -1.35 -1.48 3.31; H15 -1.62 -2.33 3.94; C16 -1.98 -0.22 3.28; H17 -2.84 0.09 3.88; C18 -1.39 0.59 2.23; H19 -1.47 1.67 2.19; Ni(s) -0.55 -1.82 0.05; Ni(s) -1.81 0.35 0.10; Ni(s) 0.73 0.35 0.10"}}, "notes": ["Ni(CH2CHCH2)(Cp)* is taken as it lands from the gas, with no full bond from its Ni to the slab. A form with one may be much lower, and may be the one in which it lands on another face.", "In RPBE the reactant lies above the free molecule at this structure, so that method's rates here mean little."], "doubts": ["Some of these results are doubtful; see the notes after them."], "notes_on_the_results": {"doubts": ["Ni(cyclo[CCHCHCHCH])(CH2CHCH2)* has a ring that lies on the slab, and holds its Ni by only one carbon, so it's well on the way to splitting."]}, "run_times": ["a search for a fragment's poses with the learned potential PET-MAD (83 atoms): 794 s on 16 vCPUs (AMD EPYC).", "a search for a step's saddles with the learned potential PET-MAD (83 atoms): 642 s on 16 vCPUs (AMD EPYC).", "rev-vdW-DF2 search for a saddle and its ends in our DFT code, with the learned potential PET-MAD choosing the steps, 2 runs (83 atoms): 1,219 to 1,935 s each on 16 vCPUs (Intel Xeon).", "rev-vdW-DF2 relaxation of a slab in our DFT code (64 atoms): 78 s on 16 vCPUs (AMD EPYC).", "rev-vdW-DF2 single point on a slab in our DFT code, with a search for lower electronic states, 3 runs (64 to 83 atoms): 123 to 277 s each on 16 vCPUs (AMD EPYC, Intel Xeon).", "r²SCAN+rVV10 single point on a slab in our DFT code, with a search for lower electronic states, 2 runs (64 to 83 atoms): 859 to 1,066 s each on 16 vCPUs (AMD EPYC, Intel Xeon).", "optB88-vdW single point on a slab in our DFT code, with a search for lower electronic states, 2 runs (64 to 83 atoms): 241 to 463 s each on 16 vCPUs (AMD EPYC, Intel Xeon).", "RPBE single point on a slab in our DFT code, with a search for lower electronic states, 2 runs (64 to 83 atoms): 187 to 214 s each on 16 vCPUs (AMD EPYC, Intel Xeon).", "searches for saddles and their ends with a learned potential, and not DFT (83 atoms): 23 s on one shared H100.", "rev-vdW-DF2 force constants of an adsorbate by finite differences in our DFT code, 4 runs (83 atoms): 895 to 1,532 s each on 16 vCPUs (AMD EPYC, Intel Xeon)."]}